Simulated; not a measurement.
{"formula": "CaNi(AsO4)(OH)", "space_group": "P2_12_12_1", "property": "a calculation that gave no result", "of": {"calculation": "Bader's analysis"}, "method": {"name": "Bader's analysis, for the crystal as relaxed in r²SCAN+U (U = 2.4 eV on Ni)", "program": "dft"}, "notes": ["The remaining notes are on the crystal's structure and ground state.", "In our tests on oxides of divalent Mn or Ni, the gap in r²SCAN with a U was mostly too narrow, by up to 1.8 eV.", "r²SCAN+U can choose the wrong magnetic order, or give one to a crystal that really has none."], "structure": {"cell": {"a": 5.914, "b": 7.431, "c": 8.917}, "sites": [["Ca", "4a", 0.0252, 0.1307, 0.1705], ["Ni", "4a", 0.2444, 0.2576, 0.504], ["H", "4a", 0.0134, 0.9894, 0.4794], ["As", "4a", 0.0168, 0.6174, 0.6823], ["O", "4a", 0.0029, 0.1025, 0.4246], ["O", "4a", 0.0102, 0.938, 0.937], ["O", "4a", 0.0891, 0.7861, 0.5645], ["O", "4a", 0.2322, 0.1461, 0.726], ["O", "4a", 0.2435, 0.6022, 0.7984]], "relaxed_in": "r²SCAN+U (U = 2.4 eV on Ni)", "starting_structure": "a calculated one from the Materials Project"}, "ground_state": {"method": "r²SCAN+U", "program": "dft", "energy_above_hull_meV_per_atom": 0, "magnetic_order": "antiferromagnetic"}, "notes_on_the_results": {"notes": ["The DFT code has no result, since this run didn't finish."]}, "run_times": {"this_calculation": ["r²SCAN+U single point with Bader charges, stopped by an error, 3 runs (36 atoms, 120 k-points, spin-polarised): 3.9 to 13 min each on 16 vCPUs (AMD EPYC), summing to 23 min."]}}